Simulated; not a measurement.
{"material": "amorphous Ta₂O₅", "defect": "B in place of Ta", "method": "These results are calculated by density functional theory, in the hybrid HSE06 unless a key names another functional. The film is modelled by 6 periodic cells, with no surface, which were chosen from 8 for a low energy and a wide gap. First the learned potential PET-MAD-S 1.6 quenched them from the melt at about 70 K/ps, with springs to keep hot anions from pairing. r²SCAN then aged each by keeping whichever of over 100 local disturbances lowered it, and r²SCAN+rVV10 relaxed it to zero stress. Plain r²SCAN then relaxed its atoms once more. Each site is a random Ta atom of a cell. The film only relaxes about the defect, and isn't melted or annealed with it, so an impurity that was there during growth may be bonded otherwise. Our plane-wave PAW DFT code relaxed each charge at fixed volume and spin, first in r²SCAN (500 eV) from distorted starts and from the neighbouring charges' structures, and then in HSE06 (450 eV) from the best of those, at Γ. Spin–orbit coupling and zero-point motion are left out. Charged cells have Kumagai and Oba's correction, and vertical levels that of Gake et al., both in our own code, with the film's dielectric constants from perturbation theory in r²SCAN, at Γ in one to three of its cells.", "known_error": "In our tests, mostly on vacancies, H and main-group guests in oxides and nitrides, a site's thermodynamic level in HSE06 moved by 0.05 eV in VASP at the same structures (root mean square), by 0.2 in a cell four times as large, and by 0.2 with 60% more starts, which moved a mean of six sites by 0.1. Most hardly moved, and a few by 1 eV or more. Those starts moved HSE06's vertical levels by 0.4 eV, and formation energies in both HSE06 and r²SCAN by 0.2, apart from two sites in Si₃N₄. Where we compared them, HSE06's gaps of such cells lay from about 1.5 eV under measured ones (SiO₂ and AlN) to about 1 over (Nb₂O₅), so whether a level near an edge is in a real film's gap isn't settled.", "check_against_measurements": "In HSE06, eleven vertical levels in amorphous oxides were 0.9 eV from measured absorption, photoemission and detrapping energies (root mean square), which misses our bar of 0.6, though an absorption also has the attraction that these leave out. The error in a change was 1.2 eV, against 2.1 for predicting none. HSE06's thermodynamic levels in two silicate glasses failed against redox potentials in melts: under 80% of pairs were in order, and changes were worse than predicting none. A melt compensates each charge and these cells don't, and the errors follow the defect's charge, by about 1 eV for each unit.", "definitions": "A level is the Fermi level at which two relaxed charges are equal in energy, whatever barrier lies between them. A vertical level keeps the atoms of its first charge, and has no attraction between electron and hole. Each method's edges are its own highest filled and lowest empty levels of the same cell with nothing added. They can be tail states, and they and the film's own traps can lie on the miscoordinated atoms that a fast quench leaves. U is the level at which a charge gains an electron less that at which it loses one. It is given only at sites where every carrier is on or beside the defect, and the spin on the B changes in both steps with no bond between anions made or broken, so its mean needn't be the difference of the mean levels. A carrier counts as spread if under about half of it lies in a sphere of 15 atoms' volume. So small a cell can't hold a shallow, hydrogen-like state. A state with no unpaired electron is spin-restricted. Each method has its own state of each charge, which is the lowest that it found, except that one with a spread carrier has to be 0.7 eV lower to count, and one with a carrier trapped elsewhere 0.5 eV. Charges that weren't tried can be lower, as the film itself can trap further carriers. A bond is any contact within 0.45 Å of the covalent radii's sum that no third atom bridges at over 80°. Formation energies have the Fermi level at the method's own valence edge, and exchange atoms with α-rhombohedral B and bcc Ta. They leave out what the glass itself gained, where undoing the defect shows a gain. If the B held all the change, its formal valence would be the charge plus 5.", "charges_tried": ["0", "−1", "−2"], "sites": 6, "levels": [{"charges": "0/−1", "above_valence_edge_in_hse06_ev": {"mean": 2.35, "standard_deviation": 0.41, "sites": 6}, "below_conduction_edge_in_hse06_ev": {"mean": 2.53, "standard_deviation": 0.44, "sites": 6}, "above_valence_edge_by_site_in_hse06_ev": [2.43, 2.3, 2.98, 2.36, 2.33, 1.71], "above_valence_edge_where_all_carriers_are_on_or_beside_the_defect_in_hse06_ev": {"mean": 2.64, "standard_deviation": 0.48, "sites": 2}, "above_valence_edge_in_r2scan_ev": {"mean": 1.45, "standard_deviation": 0.34, "sites": 6}, "notes_on_hse06": ["At 2 of the 6 sites the spin changes on the atoms beside the B, and hardly on the B itself.", "At 2 of the 6 sites a carrier lies mainly on the film's atoms beyond the defect's first neighbours at charge −1, in a trap that the film has anyway or that the defect made.", "At 1 of the 6 sites a carrier lies mainly on the film's atoms beyond the defect's first neighbours at charge 0, in a trap that the film has anyway or that the defect made.", "At 1 of the 6 sites a carrier lies mainly on the film's atoms beyond the defect's first neighbours at charge 0 and −1, in a trap that the film has anyway or that the defect made."]}, {"charges": "−1/−2", "above_valence_edge_in_hse06_ev": {"mean": 1.21, "standard_deviation": 0.26, "sites": 6}, "below_conduction_edge_in_hse06_ev": {"mean": 3.67, "standard_deviation": 0.22, "sites": 6}, "above_valence_edge_by_site_in_hse06_ev": [0.84, 0.99, 1.33, 1.53, 1.37, 1.21], "above_valence_edge_where_all_carriers_are_on_or_beside_the_defect_in_hse06_ev": {"mean": 1.05, "standard_deviation": 0.25, "sites": 3}, "above_valence_edge_in_r2scan_ev": {"mean": 0.4, "standard_deviation": 0.2, "sites": 6}, "notes_on_hse06": ["At 3 of the 6 sites the spin changes on the atoms beside the B, and hardly on the B itself.", "At 3 of the 6 sites a carrier lies mainly on the film's atoms beyond the defect's first neighbours at charge −1, in a trap that the film has anyway or that the defect made."]}, {"charges": "0/−2", "above_valence_edge_in_hse06_ev": {"mean": 1.78, "standard_deviation": 0.25, "sites": 6}, "below_conduction_edge_in_hse06_ev": {"mean": 3.1, "standard_deviation": 0.26, "sites": 6}, "above_valence_edge_by_site_in_hse06_ev": [1.63, 1.64, 2.16, 1.95, 1.85, 1.46], "above_valence_edge_where_all_carriers_are_on_or_beside_the_defect_in_hse06_ev": {"mean": 1.8, "standard_deviation": 0.31, "sites": 4}, "above_valence_edge_in_r2scan_ev": {"mean": 0.93, "standard_deviation": 0.24, "sites": 6}, "notes_on_hse06": ["At 2 of the 6 sites a carrier lies mainly on the film's atoms beyond the defect's first neighbours at charge 0, in a trap that the film has anyway or that the defect made."]}], "vertical_levels": [{"from_charge": "−1", "to_charge": "−2", "above_valence_edge_in_hse06_ev": {"mean": 3.0, "standard_deviation": 0.57, "sites": 3}, "below_conduction_edge_in_hse06_ev": {"mean": 1.83, "standard_deviation": 0.6, "sites": 3}, "above_valence_edge_by_site_in_hse06_ev": [2.49, 2.91, 3.61, null, null, null], "notes_on_hse06": ["At 3 of the 6 sites there is no value, as a carrier lay away from the defect, the orbital nearest the gap wasn't the defect's, the changed state wasn't found on it, or a calculation failed. The mean leaves such sites out."]}], "states_in_hse06": [{"charge": "0", "sites_by_where_its_carriers_lie": {"on or beside the defect": 4, "some trapped elsewhere in the film": 2}, "sites_where_it_is_the_lowest_of_the_charges_tried_somewhere_in_the_gap": 6, "sites_by_unpaired_electrons": {"0": 6}, "sites_with_a_new_bond_between_anions": {"O–O": 6}, "the_guests_spin_and_bonds_are_of": "the 4 of these sites with no carrier elsewhere", "bonds_of_the_added_B": {"O": {"mean_number": 3.5, "mean_length_angstrom": 1.43}}, "formation_energy_in_r2scan_ev": {"mean": 5.77, "standard_deviation": 0.49, "sites": 6}}, {"charge": "−1", "sites_by_where_its_carriers_lie": {"on or beside the defect": 3, "some trapped elsewhere in the film": 3}, "sites_where_it_is_the_lowest_of_the_charges_tried_somewhere_in_the_gap": 0, "sites_by_unpaired_electrons": {"1": 6}, "sites_by_element_with_most_spin": {"O": 6}, "the_guests_spin_and_bonds_are_of": "the 3 of these sites with no carrier elsewhere", "spin_on_the_added_B_where_the_state_has_unpaired_electrons": {"mean": -0.01, "standard_deviation": 0.0, "sites": 3}, "bonds_of_the_added_B": {"O": {"mean_number": 3.0, "mean_length_angstrom": 1.36}}, "formation_energy_in_r2scan_ev": {"mean": 7.22, "standard_deviation": 0.66, "sites": 6}}, {"charge": "−2", "sites_where_it_is_the_lowest_of_the_charges_tried_somewhere_in_the_gap": 6, "sites_by_unpaired_electrons": {"0": 6}, "bonds_of_the_added_B": {"O": {"mean_number": 3.0, "mean_length_angstrom": 1.37}}, "formation_energy_in_r2scan_ev": {"mean": 7.62, "standard_deviation": 0.75, "sites": 6}}], "film": {"cells": 6, "atoms_in_a_cell": {"O": 75, "Ta": 30}, "atoms_of_all_its_cells_by_number_of_bonds_in_r2scan": {"O": {"2": 305, "3": 144, "4": 1}, "Ta": {"4": 2, "5": 50, "6": 109, "7": 18, "8": 1}}, "density_in_r2scan_rvv10_g_per_cm3": 7.66, "static_dielectric_constant_in_r2scan": 22.49, "electronic_dielectric_constant_in_r2scan": 4.44, "gap_in_hse06_ev": 4.88, "gap_in_r2scan_ev": 3.78, "cells_found_to_trap_one_hole_stably_with_nothing_added_in_hse06": "6 of 6", "level_of_that_hole_above_valence_edge_in_hse06_ev": {"mean": 1.01, "standard_deviation": 0.08, "sites": 6}, "cells_found_to_trap_one_electron_stably_with_nothing_added_in_hse06": "6 of 6", "level_of_that_electron_above_valence_edge_in_hse06_ev": {"mean": 4.6, "standard_deviation": 0.14, "sites": 6}}, "run_times": ["a batch of r²SCAN relaxations in our DFT code, 112 runs (105 atoms): 13 to 646 s each on 16 vCPUs (AMD EPYC).", "a batch of HSE06 relaxations in our DFT code, 41 runs (105 atoms): 47 to 1,400 s each on 16 vCPUs (AMD EPYC).", "a batch of HSE06 single points in our DFT code, 3 runs (105 atoms): 29 to 44 s each on 16 vCPUs (AMD EPYC)."]}